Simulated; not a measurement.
{"formula": "NbMoGaC", "space_group": "P-3m1", "property": "relaxed structure and formation energy", "method": {"name": "r²SCAN", "program": "dft", "known_error": "On alloys and other crystals with few anions or none in our tests, it missed measured formation enthalpies by 0.05 eV per atom and volumes by 1.5% on average. Its competing phases and elements may have used any of our builds. Put on one zero, their energies agreed within 0.13 meV per atom in nine of ten, but about one magnetic run in fifty ended in another state."}, "notes": ["A learned potential took the relaxation's first steps, and DFT finished it. No distortion of lower symmetry was looked for, except any that an order of spins or orbitals brings, so the crystal may be unstable against one.", "The hull is built from a list of measured and predicted phases of these elements, in the same method. Most of those were relaxed by a learned potential and then loosely by DFT, which in a few left the potential's cell as it was.", "In our tests the cohesive energies of 22 transition metals missed by 0.4 eV per atom on average, and a compound carries its elements' errors in proportion.", "The states at the Fermi level are averaged over about 0.1 eV.", "A label such as C1 counts that element's sites, in the structure's order.", "The formation energy is relative to bcc Nb, bcc Mo, α-Ga and graphite.", "Our list of phases has no other structure of this formula, so none was compared."], "values": {"formation_energy_eV_per_atom": -0.367, "energy_above_hull_meV_per_atom": 52, "cohesive_energy_eV_per_atom": 6.0, "band_gap_eV": 0.0, "states_at_fermi_level_per_eV_per_atom": 0.46, "unenhanced_sommerfeld_coefficient_mJ_per_K2_per_mol_of_atoms": 1.09, "density_g_per_cm3": 8.12, "volume_Å3_per_atom": 13.83, "magnetic_order": "none", "dimensions_of_bonding": 3, "is_polar": false, "nearest_neighbours_Å": {"Mo–C": 2.12, "Nb–C": 2.18, "Mo–Ga": 2.74}, "neighbours": {"Nb": "3 C at 2.18 Å, 3 Ga at 2.82 Å and 9 Nb (3 at 3.05 and 6 at 3.11 Å)", "Mo": "3 C at 2.12 Å, 3 Ga at 2.74 Å and 9 Mo (3 at 2.89 and 6 at 3.11 Å)", "Ga": "3 Mo at 2.74 Å, 3 Nb at 2.82 Å and 6 Ga at 3.11 Å [anticuboctahedron]", "C1": "6 Nb at 2.18 Å [CNb₆ octahedron]", "C2": "6 Mo at 2.12 Å [CMo₆ octahedron, angles 86 to 94°]"}, "lowest_mixture_of_other_formulas": [{"formula": "Nb6C5", "space_group": "P3_112", "share_of_atoms": 0.458, "formation_energy_eV_per_atom": -0.702, "structure_is_by_analogy": true}, {"formula": "MoGa2", "space_group": "Cmcm", "share_of_atoms": 0.325, "formation_energy_eV_per_atom": -0.184, "structure_is_from": "Alexandria"}, {"formula": "Mo3Ga", "space_group": "Pm-3n", "share_of_atoms": 0.133, "formation_energy_eV_per_atom": -0.187, "structure_is_from": "the Materials Project"}, {"formula": "MoC", "space_group": "P-6m2", "share_of_atoms": 0.083, "formation_energy_eV_per_atom": -0.159, "structure_is_from": "the Materials Project"}], "energy_above_that_mixture_meV_per_atom": 52}, "structure": {"cell": {"a": 3.111, "c": 13.205}, "sites": [["Nb", "2d", "1/3", "2/3", 0.0931], ["Mo", "2d", "1/3", "2/3", 0.4141], ["Ga", "2d", "1/3", "2/3", 0.7422], ["C", "1a", 0, 0, 0], ["C", "1b", 0, 0, 0.5]], "relaxed_in": "r²SCAN", "before_relaxation": {"source": "a calculated one, made by putting other elements into a structure from the Materials Project or the Crystallography Open Database and relaxing it with the learned potential PET-OMat", "space_group": "P-3m1", "cell": {"a": 3.13, "c": 13.296}, "sites": [["Nb", "2d", "1/3", "2/3", 0.093], ["Mo", "2d", "1/3", "2/3", 0.4151], ["Ga", "2d", "1/3", "2/3", 0.7419], ["C", "1a", 0, 0, 0], ["C", "1b", 0, 0, 0.5]]}}, "notes_on_the_results": {"notes": ["Through its 3 C, Nb shares edges with 3 Nb, and corners with 9 Nb (Nb–C–Nb 91 to 180°). Through its 3 C, Mo shares edges with 3 Mo, and corners with 9 Mo (Mo–C–Mo 94 to 180°). That count leaves out Ga.", "No lower state came from starting with parallel or opposed spins."]}, "run_times": {"relaxation_and_ground_state": ["The learned potential PET-MAD, first guess at the structure, which DFT may not use (8 atoms): 9 s on 4 vCPUs (AMD EPYC).", "r²SCAN single point, 8 runs: from 7 s (8 atoms, 288 k-points, light settings) to 18 s (16 atoms, 144 k-points, spin-polarised, light settings) on 4 vCPUs (AMD EPYC), summing to 96 s.", "r²SCAN single point, 2 runs (16 atoms, 144 k-points, spin-polarised, light settings): 14 s each on 16 vCPUs (AMD EPYC).", "r²SCAN relaxation, 2 runs (8 atoms): 7 s (432 k-points, 5 steps) and 10 s (972 k-points, 4 steps) on 16 vCPUs (AMD EPYC).", "r²SCAN single point with band energies (8 atoms, 441 k-points, bands at 192 k-points): 17 s on 4 vCPUs (AMD EPYC).", "Together these used 20 vCPU-minutes."]}}